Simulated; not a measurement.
{"formula": "NbZn7", "space_group": "Fm-3m", "property": "plasma frequency and Fermi velocity", "method": {"name": "r²SCAN", "program": "The DFT code and BoltzTraP2 26.3.1", "known_error": "In our tests on 28 metals, its plasma frequencies missed the measured ones by 13% in the median and were mostly too high, most of all in the magnets Fe and FeSn, at 1.7 and 2.6 times the measured."}, "notes": ["BoltzTraP2 interpolated the bands from 165 irreducible k-points. The sums over the Fermi surface are at 300 K, without spin–orbit coupling. The plasma frequency is Drude's, unscreened. All electrons are taken to have one mean free path λ, which isn't calculated. Correlations that make electrons heavier are left out."], "structure": {"cell": {"a": 7.808}, "sites": [["Nb", "4a", 0, 0, 0], ["Zn", "4b", 0.5, 0.5, 0.5], ["Zn", "24d", 0, 0.25, 0.25]], "relaxed_in": "r²SCAN", "starting_structure": "a calculated one from the Alexandria database"}, "values": {"plasma_frequency_eV": 5.14, "rms_fermi_velocity_1e5_m_per_s": 7.6, "resistivity_times_mean_free_path_1e-16_ohm_m2": 17.4}, "ground_state": {"method": "r²SCAN", "program": "dft", "energy_above_hull_meV_per_atom": 63, "magnetic_order": "none"}, "notes_on_the_results": {"notes": ["On their own k-mesh, these sums have 0.26 states per eV and atom at the Fermi level."]}, "run_times": {"this_property": ["r²SCAN single point with band energies, 3 runs (8 atoms, 7×7×7 k-mesh): from 7 s (bands at 35 k-points) to 12 s (bands at 165 k-points) on 4 vCPUs (AMD EPYC), summing to 28 s.", "r²SCAN single point with band energies, 2 runs (8 atoms, 7×7×7 k-mesh, bands at 320 k-points): 12 to 13 s each on 16 vCPUs (AMD EPYC).", "BoltzTraP2, band interpolation and Boltzmann transport, 3 runs (8 atoms, 6 bands): from 14 s (35 irreducible k-points) to 18 s (165 irreducible k-points) on 4 vCPUs (AMD EPYC), summing to 48 s.", "Together these used 12 vCPU-minutes."]}}